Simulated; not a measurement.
{"formula": "NaLiHgBr4", "space_group": "Imma", "property": "electric field gradients and quadrupole couplings", "method": {"name": "r²SCAN+rVV10", "program": "dft", "known_error": "These runs use's own PAW data, which differ from the ground state's."}, "notes": ["The gradients are for atoms at rest. Vzz is the tensor's principal value of largest size. A coupling is the size of eQVzz/h, for the isotope's tabulated quadrupole moment Q (Stone, IAEA, INDC(NDS)-0833, 2021). A site's number counts its element's sites in the structure's order.", "Spin–orbit coupling is left out, which can move the gradients at and beside Hg. In our tests it moved some heavy elements' by next to nothing, and Bi's in Bi₂Se₃ by over half.", "We haven't compared a gradient at Hg with measurement, so the known error doesn't cover it.", "The remaining notes are on the crystal's structure and ground state.", "The gap of a halide in r²SCAN+rVV10 is typically 25 to 35% too narrow, by our tests.", "With spin–orbit coupling a gap in r²SCAN+rVV10 is usually too narrow, so it needn't be nearer the real one than the gap without."], "caution": "Some of these results are doubtful; see the notes after them.", "values": {"sites": {"Na": {"Vzz_1e21_V_per_m2": -0.186, "asymmetry": 0.12, "isotope": "23Na", "quadrupole_coupling_size_MHz": 0.469, "highest_NQR_line_MHz": 0.235}, "Li": {"Vzz_1e21_V_per_m2": 0.03, "asymmetry": 1.0, "isotope": "7Li", "quadrupole_coupling_size_MHz": 0.029, "highest_NQR_line_MHz": 0.017}, "Hg": {"Vzz_1e21_V_per_m2": 2.82, "asymmetry": 0.24, "Vzz_axis": "along b", "isotope": "201Hg", "quadrupole_coupling_size_MHz": 26.4, "highest_NQR_line_MHz": 13.3}, "Br1": {"Vzz_1e21_V_per_m2": 29.8, "asymmetry": 0.11, "isotope": "79Br", "quadrupole_coupling_size_MHz": 222, "highest_NQR_line_MHz": 111}, "Br2": {"Vzz_1e21_V_per_m2": 31.2, "asymmetry": 0.12, "isotope": "79Br", "quadrupole_coupling_size_MHz": 233, "highest_NQR_line_MHz": 117}}}, "structure": {"cell": {"a": 8.127, "b": 8.217, "c": 11.587}, "sites": [["Na", "4c", 0.25, 0.25, 0.25], ["Li", "4a", 0, 0, 0], ["Hg", "4e", 0, 0.25, 0.6264], ["Br", "8h", 0, 0.0056, 0.234], ["Br", "8i", 0.2301, 0.25, 1.0011]], "relaxed_in": "r²SCAN+rVV10", "starting_structure": "a calculated one from the Alexandria database"}, "ground_state": {"method": "r²SCAN+rVV10", "program": "dft", "energy_above_hull_meV_per_atom": 34, "magnetic_order": "none"}, "notes_on_the_results": {"notes": ["Where the asymmetry is near 1, Vzz's sign and axis say little."]}, "run_times": {"this_property": ["r²SCAN+rVV10 single point with electric field gradients (14 atoms, 5×5×5 k-mesh): 17 s on 4 vCPUs (Intel Xeon)."]}}